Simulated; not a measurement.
{"formula": "Ta2Ru3Ga", "space_group": "P4/mmm", "property": "electric field gradients and quadrupole couplings", "method": {"name": "r²SCAN", "program": "dft", "known_error": "In our tests on 74 crystals, none a known magnet or with a U, 83 quadrupole couplings lay typically 10% from the measured ones, but small ones can be far off, and in four salts with nearly degenerate d orbitals Fe's Mössbauer splittings were mostly 1.6 to 3 times too large."}, "notes": ["The gradients are for atoms at rest. Vzz is the tensor's principal value of largest size. A coupling is the size of eQVzz/h, for the isotope's tabulated quadrupole moment Q (Stone, IAEA, INDC(NDS)-0833, 2021). A site's number counts its element's sites in the structure's order.", "Spin–orbit coupling is left out, which can move the gradients at and beside Ta. In our tests it moved some heavy elements' by next to nothing, and Bi's in Bi₂Se₃ by over half.", "The gradients are those of the magnetic state, whose order, uneven filling of the orbitals or slight distortion can give a site a gradient or an asymmetry that the structure's symmetry forbids. Where it makes a site's atoms differ, the largest is given. An NQR line leaves out the hyperfine field of that order, which would split it.", "The remaining notes are on the crystal's structure and ground state.", "The magnetic orders were compared without spin–orbit coupling, which is strong on Ru, and can change which is lowest."], "caution": "Some of these results are doubtful; see the notes after them.", "structure": {"cell": {"a": 3.136, "c": 9.151}, "sites": [["Ta", "2g", 0, 0, 0.1737], ["Ru", "1c", 0.5, 0.5, 0], ["Ru", "2h", 0.5, 0.5, 0.3385], ["Ga", "1b", 0, 0, 0.5]], "relaxed_in": "r²SCAN", "starting_structure": "a guess, made by putting other elements into a known structure and scaling its cell"}, "values": {"sites": {"Ta": {"Vzz_1e21_V_per_m2": 7.83, "asymmetry": 0.0, "isotope": "181Ta", "quadrupole_coupling_size_MHz": 600, "highest_NQR_line_MHz": 129}, "Ru1": {"Vzz_1e21_V_per_m2": -2.23, "asymmetry": 0.0, "isotope": "101Ru", "quadrupole_coupling_size_MHz": 24.8, "highest_NQR_line_MHz": 7.45}, "Ru2": {"Vzz_1e21_V_per_m2": -5.47, "asymmetry": 0.0, "isotope": "101Ru", "quadrupole_coupling_size_MHz": 60.8, "highest_NQR_line_MHz": 18.2}, "Ga": {"Vzz_1e21_V_per_m2": -3.77, "asymmetry": 0.0, "Vzz_axis": "along c", "isotope": "69Ga", "quadrupole_coupling_size_MHz": 15.6, "highest_NQR_line_MHz": 7.79}}}, "ground_state": {"method": "r²SCAN", "program": "dft", "energy_above_hull_meV_per_atom": 92, "magnetic_order": "antiferromagnetic", "kind_of_order_is_decided_in_this_method": false}, "notes_on_the_results": {"notes": ["By Löwdin's projections, Ga's p orbital along the axis of Vzz holds 0.87 electrons, and the two across it 0.73 each on average. These counts move charge from anions to cations, so they compare only between sites with like neighbours, and to about 0.03 electron. In our tests an imbalance of under 0.2 electron followed the gradient poorly.", "At Ta, Ru1 and Ru2, a coarser mesh of k-points may change the gradient by up to a quarter, or by 0.04 × 10²¹ V/m² where it is small.", "The remaining notes are on the crystal's structure and ground state.", "The magnetic order is undecided, since the lowest states are too close to rank with confidence. DFT often gives a metal weak moments that the real one lacks, so this one's may not be real."]}, "run_times": {"this_property": ["r²SCAN single point with electric field gradients, 2 runs (12 atoms, spin-polarised): 31 s (484 k-points) and 89 s (1,024 k-points) on 16 vCPUs.", "r²SCAN single point (12 atoms, 484 k-points, spin-polarised): 37 s on 16 vCPUs (Intel Xeon).", "Together these used 42 vCPU-minutes."]}}